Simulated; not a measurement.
{"series": "Defects on O's site in ordered InGaZnO4, at a charge of +2, as scatterers of heat", "what_changes": "the guest", "about": "These values are gathered from the members' own records, and the series may have further members that aren't given here. A pair of members is compared in the methods that have both. The methods disagree on it if two put it in opposite orders, each by more than any stated margin, and it's otherwise too close to tell if one is within that margin. Signs are counted likewise. A percentage is null where the mean size is within the margin. Agreement between methods doesn't show that they're right.", "quantities": [{"quantity": "the thermal resistivity that 1e20 defects per cm³ add at 300 K, in m K/kW", "methods_and_checks": ["Each value is from VASP's force constants in that method, our T-matrix for one defect, and phono3py's Boltzmann equation, with our own sum over the three lowest branches. HSE06 and PBEsol take part of their force constants from r²SCAN, so the three aren't independent. Scattering by free carriers is left out, and for dopants that give them the measured added resistivity is typically four times r²SCAN's. For other impurities r²SCAN's is typically off by a factor of 1.6, either way. Both missed our pass mark of 1.5. Defects nearly always lower the conductivity, so the tally of signs says little here."], "members": [{"member": "a vacancy, at 3a (0, 0, 0.0973)", "r²SCAN": 9.6, "HSE06": 8.52, "PBEsol": 9.74}, {"member": "a vacancy, at 3a (0, 0, 0.3548)", "r²SCAN": 12.5, "HSE06": 12.8, "PBEsol": 13.0}, {"member": "a vacancy, at 3a (0, 0, 0.507)", "r²SCAN": 7.75, "HSE06": 6.94, "PBEsol": 8.01}, {"member": "a vacancy, at 3a (0, 0, 0.9232)", "r²SCAN": 8.87, "HSE06": 8.2, "PBEsol": 9.05}], "agreement": {"all methods": {"on_each_member's_sign": {"agree": 4, "disagree": 0}, "on_each_pair's_order": {"agree": 6, "disagree": 0}}, "HSE06 against r²SCAN": {"on_each_member's_sign": {"agree": 4, "disagree": 0}, "on_each_pair's_order": {"agree": 6, "disagree": 0}, "mean_difference": -0.565, "mean_absolute_difference_as_percent_of_the_mean_size": 7.4, "mean_absolute_difference_in_changes_between_members_as_percent_of_their_mean_size": 28.6}, "PBEsol against r²SCAN": {"on_each_member's_sign": {"agree": 4, "disagree": 0}, "on_each_pair's_order": {"agree": 6, "disagree": 0}, "mean_difference": 0.27, "mean_absolute_difference_as_percent_of_the_mean_size": 2.8, "mean_absolute_difference_in_changes_between_members_as_percent_of_their_mean_size": 7.7}}}, {"quantity": "the fall in the conductivity, as a mean over directions, at 300 K with 1e20 defects per cm³, in per cent", "methods_and_checks": ["Each value is from VASP's force constants in that method, our T-matrix for one defect, and phono3py's Boltzmann equation, with our own sum over the three lowest branches. HSE06 and PBEsol take part of their force constants from r²SCAN, so the three aren't independent. Scattering by free carriers is left out, and for dopants that give them the measured added resistivity is typically four times r²SCAN's. For other impurities r²SCAN's is typically off by a factor of 1.6, either way. Both missed our pass mark of 1.5. Defects nearly always lower the conductivity, so the tally of signs says little here."], "members": [{"member": "a vacancy, at 3a (0, 0, 0.0973)", "r²SCAN": 19.1, "HSE06": 17.8, "PBEsol": 18.5}, {"member": "a vacancy, at 3a (0, 0, 0.3548)", "r²SCAN": 23.5, "HSE06": 24.7, "PBEsol": 23.3}, {"member": "a vacancy, at 3a (0, 0, 0.507)", "r²SCAN": 16.0, "HSE06": 15.0, "PBEsol": 15.7}, {"member": "a vacancy, at 3a (0, 0, 0.9232)", "r²SCAN": 17.9, "HSE06": 17.3, "PBEsol": 17.4}], "agreement": {"margin": 1.0, "all methods": {"on_each_member's_sign": {"agree": 4, "disagree": 0}, "on_each_pair's_order": {"agree": 5, "disagree": 0, "too_close_to_tell": 1}}, "HSE06 against r²SCAN": {"on_each_member's_sign": {"agree": 4, "disagree": 0}, "on_each_pair's_order": {"agree": 5, "disagree": 0, "too_close_to_tell": 1}, "mean_difference": -0.425, "mean_absolute_difference_as_percent_of_the_mean_size": 5.4, "mean_absolute_difference_in_changes_between_members_as_percent_of_their_mean_size": 33.3}, "PBEsol against r²SCAN": {"on_each_member's_sign": {"agree": 4, "disagree": 0}, "on_each_pair's_order": {"agree": 6, "disagree": 0}, "mean_difference": -0.4, "mean_absolute_difference_as_percent_of_the_mean_size": 2.1, "mean_absolute_difference_in_changes_between_members_as_percent_of_their_mean_size": 5.9}}}]}